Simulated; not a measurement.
{"formula": "Sc4Ag3Ga", "space_group": "P4/mmm", "property": "electric field gradients and quadrupole couplings", "method": {"name": "r²SCAN", "program": "dft", "known_error": "In our tests on 74 crystals, 83 quadrupole couplings of various elements lay typically 10% from the measured ones, and within 25% four times in five, though small ones can be far off."}, "notes": ["The gradients are for atoms at rest. Vzz is the tensor's principal value of largest size. A coupling is the size of eQVzz/h, for the isotope's tabulated quadrupole moment Q (Stone, IAEA, INDC(NDS)-0833, 2021). A site's number counts its element's sites in the structure's order."], "values": {"sites": {"Sc1": {"Vzz_1e21_V_per_m2": -0.47, "asymmetry": 0.0, "isotope": "45Sc", "quadrupole_coupling_size_MHz": 2.52, "highest_NQR_line_MHz": 0.541}, "Sc2": {"Vzz_1e21_V_per_m2": -0.05, "asymmetry": 0.0, "isotope": "45Sc", "quadrupole_coupling_size_MHz": 0.28, "highest_NQR_line_MHz": 0.06}, "Ag1": {"Vzz_1e21_V_per_m2": 1.59, "asymmetry": 0.0}, "Ag2": {"Vzz_1e21_V_per_m2": 0.83, "asymmetry": 0.0}, "Ga": {"Vzz_1e21_V_per_m2": -2.23, "asymmetry": 0.0, "Vzz_axis": "along c", "isotope": "69Ga", "quadrupole_coupling_size_MHz": 9.22, "highest_NQR_line_MHz": 4.61}}}, "structure": {"cell": {"a": 3.401, "c": 13.569}, "sites": [["Sc", "2g", 0, 0, 0.1263], ["Sc", "2g", 0, 0, 0.379], ["Ag", "1c", 0.5, 0.5, 0], ["Ag", "2h", 0.5, 0.5, 0.2539], ["Ga", "1d", 0.5, 0.5, 0.5]], "relaxed_in": "r²SCAN", "starting_structure": "a calculated one from the Alexandria database"}, "ground_state": {"method": "r²SCAN", "program": "dft", "energy_above_hull_meV_per_atom": 19, "magnetic_order": "none"}, "notes_on_the_results": {"notes": ["By Löwdin's projections, Ga's p orbital along the axis of Vzz holds 1.05 electrons, and the two across it 0.86 each on average. These counts move charge from anions to cations, so they compare only between sites with like neighbours, and to about 0.03 electron. In our tests an imbalance of under 0.2 electron followed the gradient poorly.", "At Sc1, Sc2, Ag1 and Ag2, a coarser mesh of k-points may change the gradient by up to a quarter, or by 0.04 × 10²¹ V/m² where it is small."]}, "run_times": {"this_property": ["r²SCAN single point with electric field gradients (8 atoms, 2,592 k-points): 17 s on 16 vCPUs (AMD EPYC).", "r²SCAN single point with electric field gradients (8 atoms, 1,176 k-points): 27 s on 4 vCPUs (AMD EPYC).", "r²SCAN single point (8 atoms, 600 k-points): 23 s on 4 vCPUs (AMD EPYC).", "Together these used 7.9 vCPU-minutes."]}}